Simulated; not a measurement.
{"material": "amorphous Ge₀.₆Hf₀.₄O₁.₂₂N₀.₅₂ on 4H-SiC", "family": "amorphous insulators on GaN and silicon carbide", "design": {"channel": "4H-SiC", "host": "Ge", "guest": "Hf", "share": 0.4, "nitrogen": 0.3}, "what": "one periodic stack of amorphous Ge₀.₆Hf₀.₄O₁.₂₂N₀.₅₂ and 4H-SiC(0001), with two interfaces", "formula": "Hf16C120Ge24H24N24O56Si120", "method": "Quenched from the melt with the learned potential PET-MAD, and partly relaxed in r²SCAN with the channel's inner planes held. The barriers use this stack's line-up, HSE06 edges for the channel, and dielectric-dependent PBE0 edges for the vibrating glass. The channel is two mirrored halves, whose backs are capped with hydrogen and face each other across a gap.", "check_against_measurements": {"summary": "Barriers for holes were compared with 18 photoemission values from three groups, mostly of simple oxides on GaN. A change of insulator within one group's values was 0.63 eV off, against 1.03 eV for predicting no change, but among the metal oxides alone it was hardly better than predicting no change. Barriers for electrons failed the same check (1.6 eV off, no better than no change), and oxynitrides, the interface's own dipole and the other properties are unchecked.", "properties": {"barrier for holes": {"bar": "missed, with an error in a change of 0.63 eV, where 0.5 was allowed and predicting no change gives 1.03", "least_change_taken_as_resolved": "0.65 eV"}}, "failed": {"barrier for electrons": "an error in a change of 1.63 eV, against a bar of 0.50 and 1.60 for predicting no change"}}, "known_limit": "Against 12 measured cases on GaN and SiC, ten of this method's conduction edges were within about 0.8 eV, as often high as low. MgO's was about 3 eV too low, and that of an oxide of Al and Ti 1.5 eV too high. So a change in the barrier for electrons between insulators was no better than predicting none.", "caveats": ["By our own rule, a cell is partly crystallised if its cations' strongest Bragg peak is over half a perfect crystal's. Glassy ones have 0.15 to 0.4 of it, and some lie between.", "The hybrid's gaps of these glasses can miss those of real films by about 2 eV either way. Silica's is 9.9 eV against a measured 8.9 (Afanas'ev and Stesmans, 2000), and MgO's barriers on GaN are 2.3 eV for holes and 0.1 for electrons, against a measured 1.2 and 2.8 (Supardan and colleagues, 2019)."], "quench_ps": 14.1, "partly_crystallised": false, "strongest_bragg_peak_of_the_cations": 0.397, "barriers_ev": {"electrons": -0.016, "holes": 1.616}, "r2scan_gap_at_one_k_point_ev": 0.902, "largest_force_left_ev_angstrom": 0.24, "structure_from_learned_potential": {"lattice_angstrom": [[9.228, 5.328, 0.0], [-9.228, 5.328, 0.0], [0.0, 0.0, 45.811]], "sites_fractional": [["Si", 0.9983, 0.5089, 0.5985], ["Si", 0.1702, 0.8388, 0.5986], ["Si", 0.0022, 0.0054, 0.5978], ["Si", 0.1673, 0.3391, 0.601], ["Si", 0.3344, 0.6749, 0.5978], ["Si", 0.3355, 0.1732, 0.6006], ["Si", 0.5023, 0.509, 0.5981], ["Si", 0.6698, 0.8443, 0.5975], ["Si", 0.5045, 0.0065, 0.6018], ["Si", 0.6675, 0.3389, 0.5992], ["Si", 0.8346, 0.6738, 0.5965], ["Si", 0.8393, 0.1764, 0.5986], ["C", 0.1663, 0.672, 0.5844], ["C", 0.3376, 0.0066, 0.586], ["C", 0.1695, 0.1739, 0.5857], ["C", 0.3316, 0.5039, 0.5854], ["C", 0.5018, 0.8415, 0.5847], ["C", 0.4996, 0.3377, 0.5855], ["C", 0.6683, 0.6752, 0.5834], ["C", 0.8381, 0.0089, 0.5842], ["C", 0.6688, 0.1714, 0.5857], ["C", 0.8319, 0.5042, 0.5836], ["C", 0.0042, 0.8396, 0.5842], ["C", 0.0044, 0.3424, 0.5857], ["Si", 0.1663, 0.6677, 0.5433], ["Si", 0.3347, 0.0014, 0.5442], ["Si", 0.1677, 0.1685, 0.544], ["Si", 0.3324, 0.5, 0.5438], ["Si", 0.5002, 0.8353, 0.5436], ["Si", 0.4996, 0.3335, 0.5439], ["Si", 0.6667, 0.6679, 0.543], ["Si", 0.8341, 0.0014, 0.5432], ["Si", 0.6664, 0.1669, 0.5441], ["Si", 0.8327, 0.5002, 0.5431], ["Si", 0.001, 0.8344, 0.5432], ["Si", 0.0011, 0.3349, 0.5439], ["C", 0.1667, 0.5, 0.5296], ["C", 0.3333, 0.8333, 0.5296], ["C", 0.1667, 1.0, 0.5296], ["C", 0.3333, 0.3333, 0.5296], ["C", 0.5, 0.6667, 0.5296], ["C", 0.5, 0.1667, 0.5296], ["C", 0.6667, 0.5, 0.5296], ["C", 0.8333, 0.8333, 0.5296], ["C", 0.6667, 1.0, 0.5296], ["C", 0.8333, 0.3333, 0.5296], ["C", 0.0, 0.6667, 0.5296], ["C", 0.0, 0.1667, 0.5296], ["Si", 0.1667, 0.5, 0.4883], ["Si", 0.3333, 0.8333, 0.4883], ["Si", 0.1667, 1.0, 0.4883], ["Si", 0.3333, 0.3333, 0.4883], ["Si", 0.5, 0.6667, 0.4883], ["Si", 0.5, 0.1667, 0.4883], ["Si", 0.6667, 0.5, 0.4883], ["Si", 0.8333, 0.8333, 0.4883], ["Si", 0.6667, 1.0, 0.4883], ["Si", 0.8333, 0.3333, 0.4883], ["Si", 0.0, 0.6667, 0.4883], ["Si", 0.0, 0.1667, 0.4883], ["C", 0.1667, 0.6667, 0.4745], ["C", 0.3333, 0.0, 0.4745], ["C", 0.1667, 0.1667, 0.4745], ["C", 0.3333, 0.5, 0.4745], ["C", 0.5, 0.8333, 0.4745], ["C", 0.5, 0.3333, 0.4745], ["C", 0.6667, 0.6667, 0.4745], ["C", 0.8333, 0.0, 0.4745], ["C", 0.6667, 0.1667, 0.4745], ["C", 0.8333, 0.5, 0.4745], ["C", 0.0, 0.8333, 0.4745], ["C", 0.0, 0.3333, 0.4745], ["Si", 0.1667, 0.6667, 0.4333], ["Si", 0.3333, 0.0, 0.4333], ["Si", 0.1667, 0.1667, 0.4333], ["Si", 0.3333, 0.5, 0.4333], ["Si", 0.5, 0.8333, 0.4333], ["Si", 0.5, 0.3333, 0.4333], ["Si", 0.6667, 0.6667, 0.4333], ["Si", 0.8333, 0.0, 0.4333], ["Si", 0.6667, 0.1667, 0.4333], ["Si", 0.8333, 0.5, 0.4333], ["Si", 0.0, 0.8333, 0.4333], ["Si", 0.0, 0.3333, 0.4333], ["C", 1.0, 0.5, 0.4197], ["C", 0.1667, 0.8333, 0.4197], ["C", 0.0, 0.0, 0.4197], ["C", 0.1667, 0.3333, 0.4197], ["C", 0.3333, 0.6667, 0.4197], ["C", 0.3333, 0.1667, 0.4197], ["C", 0.5, 0.5, 0.4197], ["C", 0.6667, 0.8333, 0.4197], ["C", 0.5, 1.0, 0.4197], ["C", 0.6667, 0.3333, 0.4197], ["C", 0.8333, 0.6667, 0.4197], ["C", 0.8333, 0.1667, 0.4197], ["Si", 1.0, 0.5, 0.3784], ["Si", 0.1667, 0.8333, 0.3784], ["Si", 0.0, 0.0, 0.3784], ["Si", 0.1667, 0.3333, 0.3784], ["Si", 0.3333, 0.6667, 0.3784], ["Si", 0.3333, 0.1667, 0.3784], ["Si", 0.5, 0.5, 0.3784], ["Si", 0.6667, 0.8333, 0.3784], ["Si", 0.5, 1.0, 0.3784], ["Si", 0.6667, 0.3333, 0.3784], ["Si", 0.8333, 0.6667, 0.3784], ["Si", 0.8333, 0.1667, 0.3784], ["C", 0.1667, 0.6667, 0.3646], ["C", 0.3333, 0.0, 0.3646], ["C", 0.1667, 0.1667, 0.3646], ["C", 0.3333, 0.5, 0.3646], ["C", 0.5, 0.8333, 0.3646], ["C", 0.5, 0.3333, 0.3646], ["C", 0.6667, 0.6667, 0.3646], ["C", 0.8333, 0.0, 0.3646], ["C", 0.6667, 0.1667, 0.3646], ["C", 0.8333, 0.5, 0.3646], ["C", 0.0, 0.8333, 0.3646], ["C", 0.0, 0.3333, 0.3646], ["H", 0.1667, 0.6667, 0.3412], ["H", 0.3333, 0.0, 0.3412], ["H", 0.1667, 0.1667, 0.3412], ["H", 0.3333, 0.5, 0.3412], ["H", 0.5, 0.8333, 0.3412], ["H", 0.5, 0.3333, 0.3412], ["H", 0.6667, 0.6667, 0.3412], ["H", 0.8333, 0.0, 0.3412], ["H", 0.6667, 0.1667, 0.3412], ["H", 0.8333, 0.5, 0.3412], ["H", 0.0, 0.8333, 0.3412], ["H", 0.0, 0.3333, 0.3412], ["Si", 0.0015, 0.4955, 0.0001], ["Si", 0.1618, 0.8278, 0.0011], ["Si", 0.9999, 0.9951, 0.9993], ["Si", 0.1644, 0.3294, 0.9998], ["Si", 0.3306, 0.6634, 0.0016], ["Si", 0.3346, 0.1604, 0.9997], ["Si", 0.4947, 0.4938, 0.9994], ["Si", 0.6593, 0.8293, 0.9988], ["Si", 0.4992, 0.9956, 0.0005], ["Si", 0.6673, 0.3339, 0.9992], ["Si", 0.8346, 0.6682, 0.9992], ["Si", 0.8348, 0.1654, 0.0002], ["C", 0.1637, 0.6628, 0.0147], ["C", 0.3319, 0.995, 0.0137], ["C", 0.1672, 0.1638, 0.0132], ["C", 0.3308, 0.4958, 0.0141], ["C", 0.4979, 0.8304, 0.0148], ["C", 0.4994, 0.3303, 0.0138], ["C", 0.6636, 0.6633, 0.0121], ["C", 0.8308, 0.9955, 0.0127], ["C", 0.6664, 0.1655, 0.0132], ["C", 0.8354, 0.5003, 0.013], ["C", 0.998, 0.8307, 0.0148], ["C", 0.0004, 0.3306, 0.0144], ["Si", 0.1657, 0.6658, 0.0553], ["Si", 0.3331, 0.9994, 0.0549], ["Si", 0.1668, 0.1663, 0.0545], ["Si", 0.3329, 0.4989, 0.055], ["Si", 0.5, 0.8331, 0.0553], ["Si", 0.4999, 0.333, 0.0547], ["Si", 0.666, 0.6661, 0.0542], ["Si", 0.8327, 0.999, 0.0543], ["Si", 0.6666, 0.1667, 0.0546], ["Si", 0.8339, 0.5004, 0.0545], ["Si", 0.9994, 0.8328, 0.0552], ["Si", 0.0004, 0.333, 0.0551], ["C", 0.1667, 0.5, 0.0686], ["C", 0.3333, 0.8333, 0.0686], ["C", 0.1667, 1.0, 0.0686], ["C", 0.3333, 0.3333, 0.0686], ["C", 0.5, 0.6667, 0.0686], ["C", 0.5, 0.1667, 0.0686], ["C", 0.6667, 0.5, 0.0686], ["C", 0.8333, 0.8333, 0.0686], ["C", 0.6667, 1.0, 0.0686], ["C", 0.8333, 0.3333, 0.0686], ["C", 0.0, 0.6667, 0.0686], ["C", 0.0, 0.1667, 0.0686], ["Si", 0.1667, 0.5, 0.1099], ["Si", 0.3333, 0.8333, 0.1099], ["Si", 0.1667, 1.0, 0.1099], ["Si", 0.3333, 0.3333, 0.1099], ["Si", 0.5, 0.6667, 0.1099], ["Si", 0.5, 0.1667, 0.1099], ["Si", 0.6667, 0.5, 0.1099], ["Si", 0.8333, 0.8333, 0.1099], ["Si", 0.6667, 1.0, 0.1099], ["Si", 0.8333, 0.3333, 0.1099], ["Si", 0.0, 0.6667, 0.1099], ["Si", 0.0, 0.1667, 0.1099], ["C", 0.1667, 0.6667, 0.1237], ["C", 0.3333, 0.0, 0.1237], ["C", 0.1667, 0.1667, 0.1237], ["C", 0.3333, 0.5, 0.1237], ["C", 0.5, 0.8333, 0.1237], ["C", 0.5, 0.3333, 0.1237], ["C", 0.6667, 0.6667, 0.1237], ["C", 0.8333, 0.0, 0.1237], ["C", 0.6667, 0.1667, 0.1237], ["C", 0.8333, 0.5, 0.1237], ["C", 0.0, 0.8333, 0.1237], ["C", 0.0, 0.3333, 0.1237], ["Si", 0.1667, 0.6667, 0.1649], ["Si", 0.3333, 0.0, 0.1649], ["Si", 0.1667, 0.1667, 0.1649], ["Si", 0.3333, 0.5, 0.1649], ["Si", 0.5, 0.8333, 0.1649], ["Si", 0.5, 0.3333, 0.1649], ["Si", 0.6667, 0.6667, 0.1649], ["Si", 0.8333, 0.0, 0.1649], ["Si", 0.6667, 0.1667, 0.1649], ["Si", 0.8333, 0.5, 0.1649], ["Si", 0.0, 0.8333, 0.1649], ["Si", 0.0, 0.3333, 0.1649], ["C", 1.0, 0.5, 0.1785], ["C", 0.1667, 0.8333, 0.1785], ["C", 0.0, 0.0, 0.1785], ["C", 0.1667, 0.3333, 0.1785], ["C", 0.3333, 0.6667, 0.1785], ["C", 0.3333, 0.1667, 0.1785], ["C", 0.5, 0.5, 0.1785], ["C", 0.6667, 0.8333, 0.1785], ["C", 0.5, 1.0, 0.1785], ["C", 0.6667, 0.3333, 0.1785], ["C", 0.8333, 0.6667, 0.1785], ["C", 0.8333, 0.1667, 0.1785], ["Si", 1.0, 0.5, 0.2198], ["Si", 0.1667, 0.8333, 0.2198], ["Si", 0.0, 0.0, 0.2198], ["Si", 0.1667, 0.3333, 0.2198], ["Si", 0.3333, 0.6667, 0.2198], ["Si", 0.3333, 0.1667, 0.2198], ["Si", 0.5, 0.5, 0.2198], ["Si", 0.6667, 0.8333, 0.2198], ["Si", 0.5, 1.0, 0.2198], ["Si", 0.6667, 0.3333, 0.2198], ["Si", 0.8333, 0.6667, 0.2198], ["Si", 0.8333, 0.1667, 0.2198], ["C", 0.1667, 0.6667, 0.2336], ["C", 0.3333, 0.0, 0.2336], ["C", 0.1667, 0.1667, 0.2336], ["C", 0.3333, 0.5, 0.2336], ["C", 0.5, 0.8333, 0.2336], ["C", 0.5, 0.3333, 0.2336], ["C", 0.6667, 0.6667, 0.2336], ["C", 0.8333, 0.0, 0.2336], ["C", 0.6667, 0.1667, 0.2336], ["C", 0.8333, 0.5, 0.2336], ["C", 0.0, 0.8333, 0.2336], ["C", 0.0, 0.3333, 0.2336], ["H", 0.1667, 0.6667, 0.257], ["H", 0.3333, 0.0, 0.257], ["H", 0.1667, 0.1667, 0.257], ["H", 0.3333, 0.5, 0.257], ["H", 0.5, 0.8333, 0.257], ["H", 0.5, 0.3333, 0.257], ["H", 0.6667, 0.6667, 0.257], ["H", 0.8333, 0.0, 0.257], ["H", 0.6667, 0.1667, 0.257], ["H", 0.8333, 0.5, 0.257], ["H", 0.0, 0.8333, 0.257], ["H", 0.0, 0.3333, 0.257], ["O", 0.689, 0.9976, 0.9165], ["Ge", 0.5529, 0.8983, 0.9402], ["O", 0.6696, 0.6873, 0.6844], ["N", 0.0214, 0.41, 0.6852], ["N", 0.3288, 0.1643, 0.6395], ["O", 0.3435, 0.3412, 0.7506], ["O", 0.3657, 0.9982, 0.691], ["O", 0.6336, 0.8238, 0.9635], ["N", 0.7146, 0.2226, 0.84], ["O", 0.9208, 0.9713, 0.7907], ["O", 0.8669, 0.4669, 0.7976], ["N", 0.925, 0.2929, 0.9079], ["Hf", 0.0544, 0.1667, 0.8012], ["Ge", 0.3694, 0.1167, 0.9257], ["Hf", 0.7646, 0.5041, 0.9327], ["N", 0.5341, 0.3449, 0.809], ["O", 0.5332, 0.9337, 0.861], ["O", 0.3914, 0.809, 0.9181], ["Ge", 0.1598, 0.9993, 0.6503], ["Ge", 0.8866, 0.3615, 0.8265], ["O", 0.1621, 0.9086, 0.7458], ["Ge", 0.5701, 0.8244, 0.729], ["N", 0.6715, 0.346, 0.6368], ["Hf", 0.7249, 0.1432, 0.886], ["O", 0.4974, 0.9908, 0.9649], ["O", 0.9865, 0.9747, 0.9043], ["Ge", 0.9685, 0.4809, 0.8936], ["Hf", 0.4798, 0.7682, 0.8302], ["Ge", 0.8273, 0.5187, 0.6497], ["N", 0.9935, 0.5272, 0.8522], ["Hf", 0.4328, 0.2424, 0.7707], ["O", 0.0377, 0.1867, 0.7508], ["Ge", 0.1834, 0.5535, 0.703], ["O", 0.2315, 0.1599, 0.7941], ["O", 0.8707, 0.6275, 0.7459], ["O", 0.0962, 0.094, 0.8423], ["O", 0.5334, 0.6164, 0.8279], ["O", 0.0158, 0.4849, 0.9638], ["O", 0.3267, 0.6928, 0.6324], ["Hf", 0.953, 0.8244, 0.7678], ["O", 0.8438, 0.0741, 0.863], ["N", 0.516, 0.0138, 0.6406], ["N", 0.839, 0.3347, 0.7392], ["N", 0.721, 0.0084, 0.7405], ["Ge", 0.9484, 0.9957, 0.8683], ["O", 0.6386, 0.5411, 0.908], ["N", 0.6858, 0.1973, 0.6912], ["O", 0.5112, 0.3852, 0.6919], ["N", 0.8295, 0.6757, 0.6341], ["O", 0.8832, 0.8203, 0.8554], ["Ge", 0.1701, 0.5526, 0.8349], ["Ge", 0.1964, 0.3289, 0.7323], ["O", 0.8512, 0.1802, 0.9651], ["Ge", 0.806, 0.4545, 0.7614], ["O", 0.1469, 0.8131, 0.9657], ["N", 0.3528, 0.6107, 0.6858], ["Ge", 0.9973, 0.3099, 0.9433], ["Ge", 0.8986, 0.0476, 0.7257], ["O", 0.0938, 0.9423, 0.6857], ["O", 0.0136, 0.0059, 0.6338], ["O", 0.17, 0.339, 0.6385], ["Hf", 0.3775, 0.4433, 0.6703], ["Hf", 0.7122, 0.0266, 0.6614], ["O", 0.5721, 0.9117, 0.7985], ["Ge", 0.6751, 0.6912, 0.6467], ["O", 0.474, 0.4774, 0.9637], ["Ge", 0.4711, 0.9559, 0.7755], ["N", 0.5092, 0.5297, 0.6347], ["Ge", 0.0468, 0.2608, 0.6723], ["Ge", 0.1954, 0.8974, 0.7094], ["O", 0.6761, 0.3522, 0.9643], ["Ge", 0.5434, 0.1926, 0.8271], ["Hf", 0.0148, 0.8533, 0.9328], ["O", 0.2888, 0.6652, 0.8075], ["O", 0.4971, 0.0933, 0.9058], ["Hf", 0.9463, 0.7003, 0.8366], ["N", 0.3373, 0.1663, 0.9625], ["O", 0.6234, 0.4092, 0.7522], ["O", 0.9836, 0.5226, 0.6337], ["O", 0.5928, 0.6796, 0.738], ["N", 0.6801, 0.8537, 0.6349], ["N", 0.1613, 0.3246, 0.9612], ["N", 0.2002, 0.2845, 0.6945], ["Ge", 0.6154, 0.4139, 0.8788], ["O", 0.3223, 0.6646, 0.9667], ["O", 0.1621, 0.8428, 0.8557], ["Hf", 0.5148, 0.1951, 0.6644], ["O", 0.1864, 0.7277, 0.6979], ["O", 0.2252, 0.9404, 0.9153], ["O", 0.7351, 0.5384, 0.849], ["O", 0.4199, 0.8281, 0.7468], ["N", 0.8971, 0.094, 0.6878], ["O", 0.347, 0.2666, 0.9123], ["Hf", 0.352, 0.8985, 0.8794], ["Hf", 0.3707, 0.8111, 0.6675], ["N", 0.7506, 0.3668, 0.8968], ["N", 0.0563, 0.3568, 0.8202], ["O", 0.8996, 0.8892, 0.7318], ["O", 0.3974, 0.0988, 0.854], ["O", 0.0041, 0.9783, 0.9645], ["N", 0.9785, 0.6432, 0.917], ["O", 0.1522, 0.5383, 0.9073], ["O", 0.1829, 0.4864, 0.7386], ["O", 0.8412, 0.6786, 0.9633], ["O", 0.8549, 0.182, 0.6343], ["Ge", 0.6346, 0.5383, 0.8174], ["O", 0.535, 0.1204, 0.752], ["Hf", 0.223, 0.0082, 0.8255], ["Hf", 0.1903, 0.6786, 0.9374], ["Ge", 0.3228, 0.3218, 0.9474], ["N", 0.825, 0.5282, 0.6892], ["O", 0.0781, 0.8285, 0.8033], ["O", 0.1762, 0.8508, 0.6352], ["Hf", 0.6715, 0.5609, 0.7149], ["Ge", 0.8513, 0.3805, 0.699], ["N", 0.4092, 0.0528, 0.7993], ["Ge", 0.6859, 0.1524, 0.7297], ["O", 0.5593, 0.8827, 0.692], ["O", 0.3071, 0.6783, 0.861], ["O", 0.7971, 0.6708, 0.8002]]}, "structure_after_r2scan": {"lattice_angstrom": [[9.228, 5.328, 0.0], [-9.228, 5.328, 0.0], [0.0, 0.0, 45.811]], "sites_fractional": [["Si", 0.9974, 0.5063, 0.5981], ["Si", 0.169, 0.8359, 0.5982], ["Si", 0.001, 0.0026, 0.5975], ["Si", 0.1655, 0.336, 0.6003], ["Si", 0.3331, 0.672, 0.597], ["Si", 0.3335, 0.17, 0.6001], ["Si", 0.5011, 0.5062, 0.5977], ["Si", 0.6683, 0.8402, 0.5969], ["Si", 0.5028, 0.0028, 0.6008], ["Si", 0.6665, 0.3361, 0.5986], ["Si", 0.8336, 0.6708, 0.5962], ["Si", 0.838, 0.1731, 0.5982], ["C", 0.1653, 0.6695, 0.5842], ["C", 0.3361, 0.0039, 0.5857], ["C", 0.1679, 0.1713, 0.5854], ["C", 0.3308, 0.5015, 0.5852], ["C", 0.5008, 0.8383, 0.5842], ["C", 0.4988, 0.3354, 0.5853], ["C", 0.6674, 0.6722, 0.5832], ["C", 0.8368, 0.0061, 0.5841], ["C", 0.668, 0.1689, 0.5855], ["C", 0.8314, 0.502, 0.5835], ["C", 0.0029, 0.837, 0.5841], ["C", 0.0027, 0.3398, 0.5856], ["Si", 0.166, 0.6672, 0.5432], ["Si", 0.3344, 0.0008, 0.544], ["Si", 0.1674, 0.168, 0.5438], ["Si", 0.3321, 0.4995, 0.5436], ["Si", 0.5002, 0.8348, 0.5433], ["Si", 0.4993, 0.333, 0.5438], ["Si", 0.6665, 0.6674, 0.5428], ["Si", 0.834, 0.001, 0.5431], ["Si", 0.6664, 0.1665, 0.5439], ["Si", 0.8326, 0.4998, 0.5429], ["Si", 0.0008, 0.8339, 0.5431], ["Si", 0.0009, 0.3345, 0.5437], ["C", 0.1667, 0.5, 0.5296], ["C", 0.3333, 0.8333, 0.5296], ["C", 0.1667, 1.0, 0.5296], ["C", 0.3333, 0.3333, 0.5296], ["C", 0.5, 0.6667, 0.5296], ["C", 0.5, 0.1667, 0.5296], ["C", 0.6667, 0.5, 0.5296], ["C", 0.8333, 0.8333, 0.5296], ["C", 0.6667, 1.0, 0.5296], ["C", 0.8333, 0.3333, 0.5296], ["C", 0.0, 0.6667, 0.5296], ["C", 0.0, 0.1667, 0.5296], ["Si", 0.1667, 0.5, 0.4883], ["Si", 0.3333, 0.8333, 0.4883], ["Si", 0.1667, 1.0, 0.4883], ["Si", 0.3333, 0.3333, 0.4883], ["Si", 0.5, 0.6667, 0.4883], ["Si", 0.5, 0.1667, 0.4883], ["Si", 0.6667, 0.5, 0.4883], ["Si", 0.8333, 0.8333, 0.4883], ["Si", 0.6667, 1.0, 0.4883], ["Si", 0.8333, 0.3333, 0.4883], ["Si", 0.0, 0.6667, 0.4883], ["Si", 0.0, 0.1667, 0.4883], ["C", 0.1667, 0.6667, 0.4745], ["C", 0.3333, 0.0, 0.4745], ["C", 0.1667, 0.1667, 0.4745], ["C", 0.3333, 0.5, 0.4745], ["C", 0.5, 0.8333, 0.4745], ["C", 0.5, 0.3333, 0.4745], ["C", 0.6667, 0.6667, 0.4745], ["C", 0.8333, 0.0, 0.4745], ["C", 0.6667, 0.1667, 0.4745], ["C", 0.8333, 0.5, 0.4745], ["C", 0.0, 0.8333, 0.4745], ["C", 0.0, 0.3333, 0.4745], ["Si", 0.1667, 0.6667, 0.4333], ["Si", 0.3333, 0.0, 0.4333], ["Si", 0.1667, 0.1667, 0.4333], ["Si", 0.3333, 0.5, 0.4333], ["Si", 0.5, 0.8333, 0.4333], ["Si", 0.5, 0.3333, 0.4333], ["Si", 0.6667, 0.6667, 0.4333], ["Si", 0.8333, 0.0, 0.4333], ["Si", 0.6667, 0.1667, 0.4333], ["Si", 0.8333, 0.5, 0.4333], ["Si", 0.0, 0.8333, 0.4333], ["Si", 0.0, 0.3333, 0.4333], ["C", 1.0, 0.5, 0.4197], ["C", 0.1667, 0.8333, 0.4197], ["C", 0.0, 0.0, 0.4197], ["C", 0.1667, 0.3333, 0.4197], ["C", 0.3333, 0.6667, 0.4197], ["C", 0.3333, 0.1667, 0.4197], ["C", 0.5, 0.5, 0.4197], ["C", 0.6667, 0.8333, 0.4197], ["C", 0.5, 1.0, 0.4197], ["C", 0.6667, 0.3333, 0.4197], ["C", 0.8333, 0.6667, 0.4197], ["C", 0.8333, 0.1667, 0.4197], ["Si", 1.0, 0.5, 0.3784], ["Si", 0.1667, 0.8333, 0.3784], ["Si", 0.0, 0.0, 0.3784], ["Si", 0.1667, 0.3333, 0.3784], ["Si", 0.3333, 0.6667, 0.3784], ["Si", 0.3333, 0.1667, 0.3784], ["Si", 0.5, 0.5, 0.3784], ["Si", 0.6667, 0.8333, 0.3784], ["Si", 0.5, 1.0, 0.3784], ["Si", 0.6667, 0.3333, 0.3784], ["Si", 0.8333, 0.6667, 0.3784], ["Si", 0.8333, 0.1667, 0.3784], ["C", 0.1667, 0.6667, 0.3646], ["C", 0.3333, 0.0, 0.3646], ["C", 0.1667, 0.1667, 0.3646], ["C", 0.3333, 0.5, 0.3646], ["C", 0.5, 0.8333, 0.3646], ["C", 0.5, 0.3333, 0.3646], ["C", 0.6667, 0.6667, 0.3646], ["C", 0.8333, 0.0, 0.3646], ["C", 0.6667, 0.1667, 0.3646], ["C", 0.8333, 0.5, 0.3646], ["C", 0.0, 0.8333, 0.3646], ["C", 0.0, 0.3333, 0.3646], ["H", 0.1667, 0.6667, 0.3412], ["H", 0.3333, 0.0, 0.3412], ["H", 0.1667, 0.1667, 0.3412], ["H", 0.3333, 0.5, 0.3412], ["H", 0.5, 0.8333, 0.3412], ["H", 0.5, 0.3333, 0.3412], ["H", 0.6667, 0.6667, 0.3412], ["H", 0.8333, 0.0, 0.3412], ["H", 0.6667, 0.1667, 0.3412], ["H", 0.8333, 0.5, 0.3412], ["H", 0.0, 0.8333, 0.3412], ["H", 0.0, 0.3333, 0.3412], ["Si", 0.9994, 0.4948, 0.0013], ["Si", 0.1631, 0.8267, 0.0006], ["Si", 0.999, 0.9925, 0.999], ["Si", 0.1639, 0.3283, 0.9999], ["Si", 0.3318, 0.6615, 0.0026], ["Si", 0.3339, 0.1599, 0.9996], ["Si", 0.4948, 0.4932, 0.9993], ["Si", 0.66, 0.8286, 0.9988], ["Si", 0.4993, 0.995, 0.0006], ["Si", 0.6662, 0.3305, 0.0002], ["Si", 0.8353, 0.6642, 0.9986], ["Si", 0.8338, 0.1637, 0.0003], ["C", 0.1641, 0.6619, 0.0146], ["C", 0.3319, 0.9943, 0.0132], ["C", 0.1661, 0.1622, 0.0127], ["C", 0.3308, 0.4941, 0.0142], ["C", 0.4985, 0.8298, 0.0147], ["C", 0.4989, 0.3292, 0.0136], ["C", 0.665, 0.6626, 0.0113], ["C", 0.8313, 0.9947, 0.0123], ["C", 0.6661, 0.1632, 0.0134], ["C", 0.8338, 0.4978, 0.0135], ["C", 0.9985, 0.8287, 0.0141], ["C", 0.9997, 0.3295, 0.0142], ["Si", 0.1657, 0.6659, 0.0555], ["Si", 0.333, 0.9992, 0.0548], ["Si", 0.1666, 0.166, 0.0545], ["Si", 0.3327, 0.4983, 0.0552], ["Si", 0.5002, 0.8331, 0.0553], ["Si", 0.4997, 0.3327, 0.0547], ["Si", 0.6664, 0.666, 0.054], ["Si", 0.8328, 0.9987, 0.0543], ["Si", 0.6665, 0.166, 0.0548], ["Si", 0.8336, 0.5001, 0.0548], ["Si", 0.9994, 0.8323, 0.0549], ["Si", 0.0003, 0.3327, 0.0553], ["C", 0.1667, 0.5, 0.0686], ["C", 0.3333, 0.8333, 0.0686], ["C", 0.1667, 1.0, 0.0686], ["C", 0.3333, 0.3333, 0.0686], ["C", 0.5, 0.6667, 0.0686], ["C", 0.5, 0.1667, 0.0686], ["C", 0.6667, 0.5, 0.0686], ["C", 0.8333, 0.8333, 0.0686], ["C", 0.6667, 1.0, 0.0686], ["C", 0.8333, 0.3333, 0.0686], ["C", 0.0, 0.6667, 0.0686], ["C", 0.0, 0.1667, 0.0686], ["Si", 0.1667, 0.5, 0.1099], ["Si", 0.3333, 0.8333, 0.1099], ["Si", 0.1667, 1.0, 0.1099], ["Si", 0.3333, 0.3333, 0.1099], ["Si", 0.5, 0.6667, 0.1099], ["Si", 0.5, 0.1667, 0.1099], ["Si", 0.6667, 0.5, 0.1099], ["Si", 0.8333, 0.8333, 0.1099], ["Si", 0.6667, 1.0, 0.1099], ["Si", 0.8333, 0.3333, 0.1099], ["Si", 0.0, 0.6667, 0.1099], ["Si", 0.0, 0.1667, 0.1099], ["C", 0.1667, 0.6667, 0.1237], ["C", 0.3333, 0.0, 0.1237], ["C", 0.1667, 0.1667, 0.1237], ["C", 0.3333, 0.5, 0.1237], ["C", 0.5, 0.8333, 0.1237], ["C", 0.5, 0.3333, 0.1237], ["C", 0.6667, 0.6667, 0.1237], ["C", 0.8333, 0.0, 0.1237], ["C", 0.6667, 0.1667, 0.1237], ["C", 0.8333, 0.5, 0.1237], ["C", 0.0, 0.8333, 0.1237], ["C", 0.0, 0.3333, 0.1237], ["Si", 0.1667, 0.6667, 0.1649], ["Si", 0.3333, 0.0, 0.1649], ["Si", 0.1667, 0.1667, 0.1649], ["Si", 0.3333, 0.5, 0.1649], ["Si", 0.5, 0.8333, 0.1649], ["Si", 0.5, 0.3333, 0.1649], ["Si", 0.6667, 0.6667, 0.1649], ["Si", 0.8333, 0.0, 0.1649], ["Si", 0.6667, 0.1667, 0.1649], ["Si", 0.8333, 0.5, 0.1649], ["Si", 0.0, 0.8333, 0.1649], ["Si", 0.0, 0.3333, 0.1649], ["C", 1.0, 0.5, 0.1785], ["C", 0.1667, 0.8333, 0.1785], ["C", 0.0, 0.0, 0.1785], ["C", 0.1667, 0.3333, 0.1785], ["C", 0.3333, 0.6667, 0.1785], ["C", 0.3333, 0.1667, 0.1785], ["C", 0.5, 0.5, 0.1785], ["C", 0.6667, 0.8333, 0.1785], ["C", 0.5, 1.0, 0.1785], ["C", 0.6667, 0.3333, 0.1785], ["C", 0.8333, 0.6667, 0.1785], ["C", 0.8333, 0.1667, 0.1785], ["Si", 1.0, 0.5, 0.2198], ["Si", 0.1667, 0.8333, 0.2198], ["Si", 0.0, 0.0, 0.2198], ["Si", 0.1667, 0.3333, 0.2198], ["Si", 0.3333, 0.6667, 0.2198], ["Si", 0.3333, 0.1667, 0.2198], ["Si", 0.5, 0.5, 0.2198], ["Si", 0.6667, 0.8333, 0.2198], ["Si", 0.5, 1.0, 0.2198], ["Si", 0.6667, 0.3333, 0.2198], ["Si", 0.8333, 0.6667, 0.2198], ["Si", 0.8333, 0.1667, 0.2198], ["C", 0.1667, 0.6667, 0.2336], ["C", 0.3333, 0.0, 0.2336], ["C", 0.1667, 0.1667, 0.2336], ["C", 0.3333, 0.5, 0.2336], ["C", 0.5, 0.8333, 0.2336], ["C", 0.5, 0.3333, 0.2336], ["C", 0.6667, 0.6667, 0.2336], ["C", 0.8333, 0.0, 0.2336], ["C", 0.6667, 0.1667, 0.2336], ["C", 0.8333, 0.5, 0.2336], ["C", 0.0, 0.8333, 0.2336], ["C", 0.0, 0.3333, 0.2336], ["H", 0.1667, 0.6667, 0.257], ["H", 0.3333, 0.0, 0.257], ["H", 0.1667, 0.1667, 0.257], ["H", 0.3333, 0.5, 0.257], ["H", 0.5, 0.8333, 0.257], ["H", 0.5, 0.3333, 0.257], ["H", 0.6667, 0.6667, 0.257], ["H", 0.8333, 0.0, 0.257], ["H", 0.6667, 0.1667, 0.257], ["H", 0.8333, 0.5, 0.257], ["H", 0.0, 0.8333, 0.257], ["H", 0.0, 0.3333, 0.257], ["O", 0.6897, 0.9984, 0.9158], ["Ge", 0.5572, 0.9013, 0.9406], ["O", 0.6768, 0.6901, 0.6847], ["N", 0.0158, 0.4019, 0.6848], ["N", 0.3268, 0.1608, 0.6393], ["O", 0.3373, 0.3262, 0.7488], ["O", 0.3612, 0.9903, 0.6907], ["O", 0.6359, 0.8246, 0.9631], ["N", 0.7073, 0.2126, 0.8395], ["O", 0.917, 0.9652, 0.7903], ["O", 0.8559, 0.4561, 0.7982], ["N", 0.8951, 0.3255, 0.9123], ["Hf", 0.0491, 0.1616, 0.7987], ["Ge", 0.3718, 0.1193, 0.926], ["Hf", 0.7986, 0.4792, 0.9344], ["N", 0.5234, 0.3365, 0.8096], ["O", 0.5246, 0.9313, 0.861], ["O", 0.3941, 0.8059, 0.9179], ["Ge", 0.1579, 0.9953, 0.6502], ["Ge", 0.8796, 0.3533, 0.8267], ["O", 0.1577, 0.9008, 0.7457], ["Ge", 0.5622, 0.8156, 0.7285], ["N", 0.6692, 0.3406, 0.6365], ["Hf", 0.7061, 0.1405, 0.8862], ["O", 0.4971, 0.9908, 0.9646], ["O", 0.9847, 0.9658, 0.9037], ["Ge", 0.0119, 0.5019, 0.8924], ["Hf", 0.4739, 0.7659, 0.8305], ["Ge", 0.8261, 0.5138, 0.6495], ["N", 0.9897, 0.5235, 0.8517], ["Hf", 0.4274, 0.2338, 0.77], ["O", 0.0321, 0.1788, 0.7501], ["Ge", 0.1784, 0.5453, 0.7027], ["O", 0.225, 0.1516, 0.7934], ["O", 0.8671, 0.6197, 0.7465], ["O", 0.0881, 0.091, 0.8419], ["O", 0.5239, 0.6107, 0.828], ["O", 0.0052, 0.4853, 0.9639], ["O", 0.3268, 0.6899, 0.6318], ["Hf", 0.9504, 0.8172, 0.7671], ["O", 0.8556, 0.0966, 0.8671], ["N", 0.5137, 0.0087, 0.6398], ["N", 0.8316, 0.3255, 0.7392], ["N", 0.7135, 0.9987, 0.7402], ["Ge", 0.9441, 0.9988, 0.8689], ["O", 0.6918, 0.5769, 0.9139], ["N", 0.6805, 0.1904, 0.691], ["O", 0.5074, 0.3871, 0.6922], ["N", 0.8251, 0.6687, 0.6338], ["O", 0.8679, 0.8233, 0.8542], ["Ge", 0.1642, 0.5481, 0.8322], ["Ge", 0.1914, 0.3188, 0.7308], ["O", 0.8493, 0.179, 0.9647], ["Ge", 0.8004, 0.4454, 0.7616], ["O", 0.1528, 0.8098, 0.9646], ["N", 0.3461, 0.6014, 0.6849], ["Ge", 0.9941, 0.317, 0.9447], ["Ge", 0.891, 0.0387, 0.7251], ["O", 0.0899, 0.9342, 0.6855], ["O", 0.0124, 0.0021, 0.6335], ["O", 0.1663, 0.3331, 0.638], ["Hf", 0.371, 0.4338, 0.669], ["Hf", 0.7066, 0.017, 0.6606], ["O", 0.5638, 0.9042, 0.7984], ["Ge", 0.6735, 0.6867, 0.647], ["O", 0.4712, 0.4771, 0.9635], ["Ge", 0.4612, 0.9462, 0.7751], ["N", 0.5072, 0.5256, 0.6346], ["Ge", 0.0398, 0.2522, 0.6714], ["Ge", 0.1917, 0.8895, 0.7091], ["O", 0.676, 0.3422, 0.9649], ["Ge", 0.5359, 0.1844, 0.8269], ["Hf", 0.0119, 0.846, 0.9331], ["O", 0.2868, 0.6657, 0.8061], ["O", 0.4888, 0.0794, 0.9058], ["Hf", 0.938, 0.7031, 0.8378], ["N", 0.3327, 0.1664, 0.9619], ["O", 0.6179, 0.4018, 0.7532], ["O", 0.9823, 0.5191, 0.6334], ["O", 0.5831, 0.6703, 0.7379], ["N", 0.6772, 0.8477, 0.6344], ["N", 0.1585, 0.3257, 0.9605], ["N", 0.1935, 0.2729, 0.6933], ["Ge", 0.641, 0.4573, 0.885], ["O", 0.3257, 0.6589, 0.9673], ["O", 0.1505, 0.8414, 0.8564], ["Hf", 0.5132, 0.1855, 0.6629], ["O", 0.1797, 0.7188, 0.6978], ["O", 0.2246, 0.9464, 0.9147], ["O", 0.7182, 0.534, 0.8505], ["O", 0.4113, 0.8196, 0.7463], ["N", 0.8912, 0.0861, 0.6873], ["O", 0.3618, 0.2778, 0.912], ["Hf", 0.3413, 0.8953, 0.8798], ["Hf", 0.3629, 0.8022, 0.6668], ["N", 0.6964, 0.3376, 0.8969], ["N", 0.0506, 0.3539, 0.8187], ["O", 0.8951, 0.8817, 0.7319], ["O", 0.3915, 0.0961, 0.8541], ["O", 0.0019, 0.9721, 0.9639], ["N", 0.0029, 0.6448, 0.9141], ["O", 0.1699, 0.519, 0.9099], ["O", 0.1793, 0.4764, 0.7381], ["O", 0.8526, 0.6651, 0.9625], ["O", 0.8504, 0.1739, 0.6343], ["Ge", 0.6224, 0.5297, 0.8171], ["O", 0.5262, 0.1107, 0.7515], ["Hf", 0.2154, 0.0068, 0.8258], ["Hf", 0.2034, 0.6769, 0.9385], ["Ge", 0.3221, 0.3241, 0.9473], ["N", 0.8212, 0.5216, 0.6892], ["O", 0.0692, 0.8235, 0.8044], ["O", 0.1751, 0.847, 0.635], ["Hf", 0.6672, 0.5559, 0.7143], ["Ge", 0.8462, 0.3728, 0.699], ["N", 0.4013, 0.0444, 0.7994], ["Ge", 0.6789, 0.1432, 0.7294], ["O", 0.5523, 0.8737, 0.6916], ["O", 0.2928, 0.6739, 0.86], ["O", 0.7891, 0.6612, 0.8014]]}, "definitions": "The barrier for holes is the channel's valence edge less the insulator's, and that for electrons is the insulator's conduction edge less the channel's. By our own rule, the glass's valence edge passes over one filled level for every 20 anions, which in oxides usually puts it 0.2 to 0.7 eV under the highest, and with nitrogen can put it further. Its conduction edge passes over up to as many empty levels that are spread over fewer than ten atoms.", "run_times": ["r²SCAN and HSE06 on the channel's crystal (8 atoms): 8 s on 16 vCPUs (Intel Xeon).", "melt, quench and vibrations of the glass with PET-MAD, 6 runs (110 atoms): 1,644 to 1,852 s each on 4 vCPUs (AMD EPYC, Intel Xeon).", "r²SCAN relaxation of the glass in the DFT code, with no result: 1,956 s on 16 vCPUs (Intel Xeon).", "r²SCAN relaxation of the glass in the DFT code, 5 runs (110 atoms): 235 to 1,003 s each on 16 vCPUs (AMD EPYC, Intel Xeon).", "levels of the glass in the DFT code, once with HSE06 and twice with dielectric-dependent PBE0, 5 runs (110 atoms): 436 to 1,195 s each on 16 vCPUs (AMD EPYC, Intel Xeon).", "melt and quench of the insulator on the channel with PET-MAD, 10 runs (288 atoms): 1,057 to 2,010 s each on 16 vCPUs (AMD EPYC, Intel Xeon).", "r²SCAN relaxation of the stack in the DFT code, 10 runs (384 atoms): 260 to 846 s each on 16 vCPUs (AMD EPYC, Intel Xeon)."]}